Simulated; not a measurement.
{"formula": "Zr6Fe2Al", "space_group": "Immm", "property": "Bader charges", "method": {"name": "r²SCAN, with Bader's analysis of the density", "program": "our DFT code", "known_error": "In our tests on over 100 crystals, our DFT code's and VASP's mean charges of an element differed by 0.01 e in the median, and by about 0.3 e at most, in perchlorates, where our DFT code's match a calculation with all the electrons."}, "notes": ["Sites are numbered by element in the order of the structure's list, and are given only where an element's atoms differ by 0.05 e or more.", "A Bader charge is not an oxidation state: in a salt it's usually smaller, and in an alloy it also counts how the atoms share the space.", "Our own script averages the atoms' charges, and gives any maximum of the density on a bond between two like atoms of a non-metal or metalloid to those atoms.", "Electrons between the atoms, as in an electride, count as an atom's unless the density has a maximum there.", "The remaining notes are on the crystal's structure and ground state.", "r²SCAN puts the magnetic metals Cr, Fe and Co too low in energy beside many of their compounds, so one that has been made can seem unstable, most of all where that element is among its competing phases.", "r²SCAN can give a metal moments that are too large, or that the real one lacks, and can choose the wrong order."], "caution": "The crystal's structure or ground state is in some doubt; see the notes after the results.", "structure": {"cell": {"a": 8.478, "b": 8.596, "c": 9.915}, "sites": [["Zr", "8l", 0, 0.3031, 0.239], ["Zr", "8m", 0.1897, 0, 0.1753], ["Zr", "8n", 0.2918, 0.3066, 0], ["Fe", "4g", 0, 0.1718, 0], ["Fe", "4i", 0, 0, 0.382], ["Al", "2b", 0, 0.5, 0.5], ["Al", "2d", 0.5, 0, 0.5]], "relaxed_in": "r²SCAN", "starting_structure": "a calculated one from the Alexandria database"}, "values": {"mean_charges_e": {"Zr": 0.83, "Fe": -1.87, "Al": -1.23}, "charges_of_unlike_sites_e": {"Zr1": 0.65, "Zr2": 0.83, "Zr3": 1.0, "Al1": -1.47, "Al2": -0.99}, "mean_basin_volumes_Å3": {"Zr": 19.0, "Fe": 21.1, "Al": 24.7}}, "ground_state": {"method": "r²SCAN", "program": "our DFT code", "energy_above_hull_meV_per_atom": 136, "magnetic_order": "antiferromagnetic", "kind_of_order_is_decided_in_this_method": false}, "notes_on_the_results": {"notes": ["The remaining notes are on the crystal's structure and ground state.", "The magnetic order is undecided, since the lowest states are too close to rank with confidence.", "Against the structure on which the magnetic orders were first compared, the lowest one's relaxation shifts atoms by up to 0.06 Å."]}, "run_times": {"this_property": ["Our DFT code, r²SCAN single point with Bader charges (36 atoms, 128 k-points, spin-polarised): 9.3 min on 16 vCPUs (Intel Xeon)."]}}